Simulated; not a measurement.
{"film": "Ru", "face": "Ru(0001)", "precursor": "[RuCl2(CO)3]2", "co_reactants": ["CH3CH2OH"], "about": "A calculated cycle of thermal atomic layer deposition (ALD), in growth on one face of the film itself, so it says nothing of nucleation on another material. Its values are calculated, and use a measurement only where they say so. The precursor and the process may never have been tried, and volatility wasn't calculated. * marks an adsorbed species, (g) a gas and (s) a solid. Formulas show which atoms are joined, and no multiple bonds.", "caveat": "In rev-vdW-DF2's tests of this slab with Cl, CO and an adatom, a finer k-mesh than the energies' moved an energy of adsorption by up to 0.01 eV (0.5%), a wider cell (where the site was the same) by 0.01 eV (0.6%), and more held layers by 0.07 eV (3.3%), where the percentages are of those energies' mean size.", "series": ["Thermal ALD on Ru(0001) with CH3CH2OH, in which the metal's precursor changes", "Thermal ALD on Ru(0001) from [RuCl2(CO)3]2, in which the co-reactant changes", "Thermal ALD from [RuCl2(CO)3]2 and CH3CH2OH, in which the film or its face changes"], "conditions": "[RuCl2(CO)3]2 at 10 Pa for 2 s, then CH3CH2OH at 100 Pa for 10 s, each followed by 5 s in vacuum. Single RuCl2(CO)3 units are in equilibrium with larger molecules, which are taken to land as such units with no barrier.", "method": {"slab": "The slab was cut from the crystal at rev-vdW-DF2's lattice (a = 2.711, c = 4.276 Å), and is 6.4 Å thick, with its lowest 50% of atoms held.", "dft": "Plane-wave PAW DFT in our DFT code. Each adsorbed fragment and each step was calculated alone on a slab about 11 to 14 Å wide. Learned potentials proposed poses and paths, and rev-vdW-DF2 gave the structures and the adsorbates' harmonic vibrations. r²SCAN+rVV10, optB88-vdW and RPBE are single points on those. optB88-vdW is close kin to rev-vdW-DF2, so their agreement shows little. RPBE has no dispersion, and can leave a molecule unbound on those structures, which acts as a false barrier to its landing, so its kinetics means little for bulky precursors.", "network": "The steps were listed by rule: the loss of each ligand, the scissions of small fragments, chosen transfers of H and of ligands, and the ways to volatile products. A step outside that list may be faster. A metal complex or silane that any of our cycles doses is taken only in the pose in which it lands, even where a step makes it on the face. Some have a form that is lower by 0.2 to about 2 eV, so such a step can be far too slow. A larger ligand breaks down only by the one or two routes that a rough search with the learned potential PET-MAD found easiest, and takes H in one order. That choice matters: for one Ru precursor, adding other cycles' carbon fragments cut the growth 7 to 600 times, and the precursor's own deposition thousands of times.", "rates": "Harmonic transition-state theory, on the adsorbates' own modes less a saddle's lowest, with those under 50 cm⁻¹ raised to that, and ideal gases with their full entropy. There's no tunnelling, and equivalent paths count once. Diffusion and a molecule's landing in its adsorbed state are assumed to have no barrier. An atom joins or leaves a solid, with no barrier, as a bare adatom. On a flat face a lone one usually lies well above the solid, so the last ligand may leave more easily at a real step or island. A metal atom can also do so with one of the face's O, as at a kink, and in a further run with one halogen. Either can give etching, which may or may not be real. Where DFT's layers of a compound film's own elements, or of Al or Zn, gather into islands, atoms also pass straight between those and the solids, which can speed etching as well as growth, though a step's values are a lone adatom's. Other atoms first have to leave theirs.", "simulation": "Our own mean-field rate equations, with 15 sites a nm² and nothing fitted to measurements, ran from the clean face for up to 100 cycles. Residues can go on building up for thousands, so even a growth that isn't marked as still changing may later fall, or stop. By-products never return, one with a metal, Si or B but no C or H leaves no faster than its vapour pressure in that functional allows (where it isn't also a reactant, and the calculated solids and 100 Pa of O2 can make it up; RPBE's is often many powers of ten above the others', and can give false etching), and the face keeps its structure. In a cycle, residues stay on top and block the face, and a solid that their chemical potentials favour is only noted. The precursor was also run by itself, on the steps that all its cycles on this face share, and once more with its metal's carbides, nitrides, oxides and phosphides free to grow and one atomic layer of the film within reach. Any carbon of its own can also become graphite, with no barrier, in a third such run, and in no other. In those three its own O, and its N except on a nitride, are crowded as its other fragments are. No other solid has a surface of its own, so the model can miss the growth of an oxide that ends a real window. The cycles ended sooner only where they repeated exactly, or were very slow to integrate. Any others are marked as still changing if their deposit varied by over 5% plus 0.005 atoms a nm² in the last 30, unless they swing. A swing's mean can depend on the time steps. Bare foreign adatoms that are under 1e-20 a site name no solid, unless the face also holds islands of them, or bare carbon chains. A gas whose solids weren't calculated is assumed to have another halide's vapour pressure: RuCl3 takes RuI3's. In rev-vdW-DF2 at 300 °C, 37 pairs of one metal's like chlorides, bromides and iodides, of which at least one was under 100 Pa, differed by a mean 0.8 powers of ten (6% of the free energy of vaporisation), and Mo's and Rh's fluorides by up to 4.", "crowding": "A fragment's binding weakens as in DFT's layers of it, or of one with the same two or more atoms other than H, and steeply beyond the densest, which a small cell can make too sharp for a large ligand. Any other, and NH3, is raised by the layer's spreading pressure times its van der Waals footprint, and if it's volatile by at most its binding. Any attraction in DFT's layers is left out, unless single atoms gather into islands. A gas with a calculated vapour pressure counts as volatile above 1e-4 Pa, a sharp switch that can itself start or stop the growth. Only this cycle's own layers lend their curves, so another cycle on this face may crowd the same fragment differently. A molecule that may lie on top of the layer takes almost no room, so one that evaporates slowly can pile up past a layer. A metal complex's saddle is raised as its reactants are, and any other by the mean of its two sides. There are no hydrogen bonds between unlike species, so NH3 and H2O are hindered too much. In 5678 of our rev-vdW-DF2 calculations of a fragment or a saddle in a layer of another, made after this rule was chosen, the mean rise was 0.52 eV, and 0.80 eV by this rule, whose mean error was 0.50 eV (77% of the rises' mean size). 40% of those layers were of O, CO, Cl or F, and 75% on pure metals. A full layer can jam, since a step's products need their whole size in it, which can give a false lack of growth. Growth can be very sensitive to those sizes: making one residue 7% smaller cut one cycle's a hundredfold, and giving fragments that differ only in H their own sizes, in place of one, moved some onsets by over 200 K, in several functionals alike. The model also assumes that H crowds only H, that bare metal atoms crowd only each other, that a co-reactant's own O, N, halogen, Si, B, Al or Zn species crowd only each other (but for O beside a halide or oxide precursor), and that all the rest crowd each other. In DFT's layers those groups do crowd each other. The assumption stands in for a real layer's defects and for reactions on top of it, so the groups' amounts can add up to more than a real face holds. One further run has a single group. Where a layer was calculated in two cells, and its lone fragment binds more strongly in the wider one than in the narrower, that gain is left out, as is any smaller repulsion."}, "checks_against_measurements": ["This model missed our pass mark against published processes (70% of each outcome right, and temperatures within 50 K, better than guessing their median and 75% in order). So did an earlier version, whose cases guided its changes. It ran at its own doses, on flat faces, and is fitted to no case, but wasn't built blind to any. Growth counted, self-limited or not, at any temperature that the paper tried, unless one foreign solid stayed favoured. The figures are rev-vdW-DF2's. Its new cases are too few for a pass. Of 6 processes that grew the metal, it grew it in 3, but all of those are just old cases with one more dose. In 6 that grew an oxide or a nitride, it grew no metal, but nothing else either. For 7 precursors, its temperatures of decomposition were a mean 219 K from the published ones (42% of the absolute temperature; +162 K with its sign), or 120 K (23%; +40 K) if their carbon can become graphite, against 85 K for guessing their median. Many of the published ones are only upper bounds, and one is disputed. On the old cases, which are no test of the changes, it grew the metal in 19 of the 24 that did (RPBE in 4, and rev-vdW-DF2 in 2 if every adsorbate crowds every other), and wrongly in 3 of the 11 that didn't. It was off by 78 K (16%; +58 K) in 18 lowest reported temperatures of growth, against 47 K for guessing, and by 267 K (50%; +255 K) in 8 of decomposition, or 126 K (24%; +37 K) with graphite, against 86 K. Temperatures outside 50 to 650 °C count as those ends, and without graphite 9 of the 15 precursors didn't decompose below 650 °C. Most of the processes that grew the metal burn the ligands of Ru, Rh or Ir, and none confirms the model's growth from a chloride, or of a silicide or an aluminide.", "Against the tabulated enthalpies of 26 whole reactions of 12 precursors (halides, carbonyls and RuO₄), for each molecule of precursor, the mean absolute error was 1.57 eV (47% of the mean size) in rev-vdW-DF2, 1.59 (47%) in r²SCAN+rVV10, 1.94 (57%) in optB88-vdW and 1.76 (52%) in RPBE. Every one was too far uphill in every method, so the methods' spread doesn't show this error. VASP repeated three of them in all but RPBE, and was a further 0.05 to 0.36 eV uphill (2% to 13% of the error). In rev-vdW-DF2, 93 differences between them of over 0.3 eV (5.1 on average) were 15% off, and 95% had the right sign. So rev-vdW-DF2 missed our pass mark (0.5 eV and 15%). For 3 that burn two precursors' ligands, the mean absolute error was 5.53 eV (8.9% of the mean size) in rev-vdW-DF2, 4.46 (7.1%) in r²SCAN+rVV10, 5.67 (9.1%) in optB88-vdW and 4.88 (7.8%) in RPBE. So rev-vdW-DF2 missed our pass mark (the same).", "Against 15 barriers of small molecules on Ru, Rh, Ir and NiAl, derived from measurements (three are those of functionals that match molecular beams, one of them RPBE), the mean absolute error was 0.41 eV (46% of the mean size) in rev-vdW-DF2, 0.50 (55%) in r²SCAN+rVV10, 0.35 (39%) in optB88-vdW and 0.16 (18%) in RPBE. On average rev-vdW-DF2 put the 7 from the gas 0.56 eV (77%) too low, the 5 splittings on the surface 0.29 eV (31%) too low and the 3 recombinations 0.28 eV (22%) too high. In rev-vdW-DF2, 29 differences between them of over 0.2 eV (0.87 on average) were 58% off, and 86% had the right sign. So rev-vdW-DF2 missed our pass mark (0.2 eV and 25%, with differences under 50% off and 85% right in sign). RPBE met it. Trends between faces are barely tested. No measured case had a halogen, a precursor or a large ligand, or was on Mo or a silicide.", "Against 9 binding energies of H, O and small molecules on Ru, Rh and Ir, derived from measurements, the mean absolute error was 0.33 eV (29% of the mean size) in rev-vdW-DF2, 0.49 (43%) in r²SCAN+rVV10, 0.33 (29%) in optB88-vdW and 0.29 (25%) in RPBE. In rev-vdW-DF2, all of them were too strong. RPBE's error is mostly that of NH₃ and two alkanes, which it binds too weakly or not at all. In rev-vdW-DF2, 7 differences between them of over 0.2 eV (0.61 on average) were 25% off, and 100% had the right sign. So rev-vdW-DF2 missed our pass mark (0.2 eV and 25%, with differences under 50% off and 85% right in sign). Trends between faces are barely tested. No measured case had a halogen, a precursor or a large ligand, or was on Mo or a compound."], "this_network": {"fragments": 60, "steps": {"with a saddle": 84, "with no saddle on their lowest proposed path": 5, "with an estimated top": 5, "dropped, since a fragment of theirs falls apart by itself": 1}, "layers": 11}, "how_steps_are_given": "Each functional's list is the reaction energy and the barrier (electronic, in eV), and log10 of the rate constant per second at 200, 300 and 400 °C. All are for the bare face, and count from reactants that lie apart, so crowding changes them. A rate is the constant times each reactant's coverage, and a landing's is for one site at its dose's pressure. The bonds and the prefactor are rev-vdW-DF2's, and the prefactor goes with the electronic barrier at 300 °C. The lists of fastest steps rank only scissions, chosen transfers and desorption, and not additions or most other reverse steps, which may be faster.", "cycle": {"simulation": "rev-vdW-DF2's at 300 °C", "outcome": "unlimited growth", "its last cycle's balance for each Ru atom, to two figures, without traces but with side reactions, which an endless supply of gas can make huge": "RuCl2(CO)3(g) → Ru(s) + Cl2(g) + 3 CO(g)", "doubt": "For its gases to leave at 300 °C, the model's crowding has to weaken their binding: Cl2's by at least 3.2 eV. On a real face they may stay, or react in another way.", "route": "One closed route along that cycle's net flows, for one unit of Ru. Others run beside it, so its net reaction needn't be the balance. On balance this route takes up no CH3CH2OH.", "net": {"reaction": "RuCl2(CO)3(g) → Ru(s) + Cl2(g) + 3 CO(g)", "electronic energy, and free energy at 200, 300 and 400 °C with each gas at 1 bar, in eV": {"rev-vdW-DF2": [3.95, 1.84, 1.44, 1.04], "r²SCAN+rVV10": [4.35, 2.24, 1.84, 1.45], "optB88-vdW": [3.96, 1.85, 1.45, 1.06], "RPBE": [3.87, 1.76, 1.36, 0.97]}, "agreement": "The functionals agree on the sign at 300 °C, where they differ by up to 0.48 eV, or 32% of its mean size.", "by_other_methods": {"about": "Enthalpy at 298 K, partly from measurement. The gases and the solid's free atoms are in each method, in Gaussians, with rev-vdW-DF2's vibrations. The atoms condense by their elements' measured enthalpies of sublimation (CRC Handbook, 2000), and a compound forms from its elements in rev-vdW-DF2. It has no spin–orbit coupling, whose lowering of a heavy atom would put deposition further downhill. No rate or simulation uses it. Against the tabulated enthalpies of 12 reductions of gaseous halides and oxides by H₂, the mean absolute error was 0.46 eV (20% of the mean size) in ωB97M-V, 0.55 (23%) in ωB97M(2) and 0.35 (15%) in CCSD(T). So ωB97M-V missed our pass mark (0.5 eV and 15%). On the 26 reactions by which the slabs' methods were checked, the mean absolute error was 0.72 eV (21% of the mean size) in ωB97M-V, 0.85 (25%) in ωB97M(2) and 0.32 (9.4%) in CCSD(T). On the 3 that burn ligands, the mean absolute error was 1.68 eV (2.7% of the mean size) in ωB97M-V, 1.68 (2.7%) in ωB97M(2) and 0.32 (2.1%) in CCSD(T) (on the 1 that gave a value). No scored case had Rh or Ir.", "enthalpy_at_25_°C_eV": {"CCSD(T)": 2.89, "ωB97M-V": 2.52, "ωB97M(2)": 3.29}}}, "doses": [{"dose": "[RuCl2(CO)3]2", "sum": "RuCl2(CO)3(g) → Ru(s) + Cl2(g) + 3 CO(g)", "steps": [{"step": "RuCl2(CO)3(g) → RuCl2(CO)3*", "rev-vdW-DF2": [-4.84, 0.0, 1.3, 2.9, 3.6], "r²SCAN+rVV10": [-5.38, 0.0, 0.2, 2.0, 3.1], "optB88-vdW": [-4.75, 0.0, 0.9, 2.5, 3.5], "RPBE": [-2.7, 0.0, 3.7, 3.7, 3.6]}, {"step": "RuCl2(CO)3* → RuCl2(CO)2* + CO*", "note": "In DFT further bonds parted beyond its top.", "rev-vdW-DF2": [-0.64, 0.2, 10.5, 10.9, 11.1], "r²SCAN+rVV10": [-0.75, 0.15, 11.0, 11.3, 11.5], "optB88-vdW": [-0.64, 0.2, 10.5, 10.9, 11.1], "RPBE": [-0.65, 0.19, 10.6, 11.0, 11.2], "bonds_at_the_saddle": "Ru–C 3.13 Å", "log10_prefactor": 12.7}, {"step": "RuCl2(CO)2* → RuCl2(CO)* + CO*", "rev-vdW-DF2": [0.32, 0.51, 8.2, 9.2, 9.8], "r²SCAN+rVV10": [0.33, 0.54, 7.9, 8.9, 9.6], "optB88-vdW": [0.36, 0.52, 8.2, 9.1, 9.8], "RPBE": [0.26, 0.52, 8.1, 9.1, 9.7], "bonds_at_the_saddle": "Ru–C 3.18 Å", "log10_prefactor": 13.7}, {"step": "RuCl2(CO)* → RuCl2* + CO*", "rev-vdW-DF2": [-0.4, 0.15, 11.1, 11.4, 11.7], "r²SCAN+rVV10": [-0.45, 0.12, 11.4, 11.7, 11.9], "optB88-vdW": [-0.48, 0.1, 11.7, 11.9, 12.1], "RPBE": [-0.68, 0.0, 12.7, 12.7, 12.8], "bonds_at_the_saddle": "Ru–C 2.41 Å", "log10_prefactor": 12.7}, {"step": "RuCl2* → RuCl* + Cl*", "rev-vdW-DF2": [-0.32, 0.3, 9.5, 10.0, 10.4], "r²SCAN+rVV10": [-0.29, 0.32, 9.3, 9.9, 10.3], "optB88-vdW": [-0.29, 0.33, 9.2, 9.8, 10.2], "RPBE": [-0.48, 0.38, 8.6, 9.3, 9.8], "bonds_at_the_saddle": "Ru–Cl 3.02 Å", "log10_prefactor": 12.7}, {"step": "RuCl* → Ru* + Cl*", "rev-vdW-DF2": [-0.14, 0.43, 7.8, 8.6, 9.1], "r²SCAN+rVV10": [-0.18, 0.39, 8.2, 8.9, 9.4], "optB88-vdW": [-0.07, 0.47, 7.3, 8.2, 8.8], "RPBE": [0.21, 0.77, 4.1, 5.5, 6.5], "bonds_at_the_saddle": "Ru–Cl 2.69 Å", "log10_prefactor": 12.3}, {"step": "CO* → CO(g)", "times": "3", "rev-vdW-DF2": [2.03, 2.03, -5.3, -1.7, 0.8], "r²SCAN+rVV10": [2.22, 2.22, -7.3, -3.4, -0.6], "optB88-vdW": [1.99, 1.99, -4.8, -1.3, 1.1], "RPBE": [1.65, 1.65, -1.2, 1.7, 3.7], "log10_prefactor": 16.2}, {"step": "2 Cl* → Cl2(g)", "note": "No minimum was found for Cl2*, whose pieces stand for it.", "rev-vdW-DF2": [5.22, 5.22, -38.9, -29.4, -22.7], "r²SCAN+rVV10": [5.78, 5.78, -44.9, -34.3, -26.9], "optB88-vdW": [5.14, 5.14, -38.1, -28.7, -22.1], "RPBE": [4.19, 4.19, -28.0, -20.4, -15.0], "log10_prefactor": 16.5}, {"step": "Ru* → Ru(s)", "reaction_energy_eV": {"rev-vdW-DF2": -1.34, "r²SCAN+rVV10": -1.37, "optB88-vdW": -1.26, "RPBE": -1.24}}]}]}, "competing_reactions": {"fastest_steps_of_each_reactant_and_ligand": {"RuCl2(CO)3*": [{"step": "RuCl2(CO)3* → RuCl(CO)3* + Cl*", "note": "In DFT further bonds parted beyond its top.", "rev-vdW-DF2": [-0.9, 0.03, 12.0, 12.1, 12.1], "r²SCAN+rVV10": [-1.03, 0.02, 12.1, 12.1, 12.1], "optB88-vdW": [-0.8, 0.03, 12.0, 12.0, 12.1], "RPBE": [-0.64, 0.01, 12.2, 12.2, 12.2], "bonds_at_the_saddle": "Ru–Cl 3.18 Å", "log10_prefactor": 12.3}, {"step": "RuCl2(CO)3* → RuCl2(CO)2* + CO*", "values": "as above"}, {"step": "RuCl2(CO)3* + H* → RuCl(CO)3* + HCl*", "note": "Its top isn't a converged saddle, but is held where a learned potential's was.", "rev-vdW-DF2": [1.11, -5.7, -2.4, -0.1], "r²SCAN+rVV10": [1.15, 1.88, -7.4, -3.8, -1.3], "optB88-vdW": [1.13, 1.66, -5.0, -1.8, 0.4], "RPBE": [1.14, 1.49, -3.2, -0.3, 1.7], "log10_prefactor": 12.8}, {"step": "RuCl2(CO)3* → RuCl2(CO)3(g)", "rev-vdW-DF2": [4.84, 4.84, -33.4, -24.5, -18.3], "r²SCAN+rVV10": [5.38, 5.38, -39.2, -29.3, -22.4], "optB88-vdW": [4.75, 4.75, -32.5, -23.7, -17.6], "RPBE": [2.7, 2.7, -10.6, -5.7, -2.3], "log10_prefactor": 18.0}], "CH3CH2OH*": [{"step": "CH3CH2OH* → CH3CH2OH(g)", "rev-vdW-DF2": [0.83, 0.83, 8.0, 9.4, 10.3], "r²SCAN+rVV10": [1.02, 1.02, 6.0, 7.8, 9.0], "optB88-vdW": [0.88, 0.88, 7.5, 9.0, 10.0], "RPBE": [0.03, 0.03, 13.0, 13.1, 13.1], "log10_prefactor": 16.7}, {"step": "CH3CH2OH* → CH3CH2O* + H*", "rev-vdW-DF2": [-0.75, 0.72, 7.4, 8.4, 9.0], "r²SCAN+rVV10": [-0.83, 0.77, 6.9, 7.9, 8.6], "optB88-vdW": [-0.7, 0.77, 6.9, 7.9, 8.6], "RPBE": [-0.54, 0.85, 6.0, 7.1, 8.0], "bonds_at_the_saddle": "O–H 1.43 Å", "log10_prefactor": 14.7}, {"step": "CH3CH2OH* → CH2CH2OH* + H*", "rev-vdW-DF2": [-0.26, 0.59, 7.1, 7.9, 8.5], "r²SCAN+rVV10": [-0.38, 0.56, 7.4, 8.2, 8.7], "optB88-vdW": [-0.11, 0.7, 5.9, 6.9, 7.7], "RPBE": [0.13, 0.87, 4.1, 5.5, 6.4], "bonds_at_the_saddle": "C–H 1.52 Å", "log10_prefactor": 13.1}], "CO*": [{"step": "CO* → CO(g)", "values": "as above"}, {"step": "CO* → C* + O*", "rev-vdW-DF2": [-0.25, 2.03, -8.7, -5.1, -2.5], "r²SCAN+rVV10": [-0.44, 2.07, -9.1, -5.4, -2.8], "optB88-vdW": [-0.18, 2.13, -9.8, -5.9, -3.2], "RPBE": [0.21, 2.42, -12.9, -8.5, -5.4], "bonds_at_the_saddle": "C–O 1.77 Å", "log10_prefactor": 12.8}]}, "the_precursor_alone": {"about": "One dose and purge of the precursor on the clean face at 400 °C, in rev-vdW-DF2's simulation.", "gases_given_off_less_taken_up_per_nm2": {"CO(g)": 67, "RuCl2(CO)3(g)": -22, "Cl2(g)": 18, "[RuCl2(CO)3]2(g)": -0.29, "RuCl3(g)": 0.028}, "left_on_each_nm2": {"Cl*": 7.8}, "doubt": "For its gases to leave at 400 °C, the model's crowding has to weaken their binding: Cl2's by at least 2.9 eV. On a real face they may stay, or react in another way.", "one_of_its_routes": "RuCl2(CO)3(g) → Ru(s) + Cl2(g) + 3 CO(g)", "steps": [{"step": "RuCl2(CO)3(g) → RuCl2(CO)3*", "values": "as above"}, {"step": "RuCl2(CO)3* → RuCl2(CO)2* + CO*", "values": "as above"}, {"step": "RuCl2(CO)2* → RuCl2(CO)* + CO*", "values": "as above"}, {"step": "RuCl2(CO)* → RuCl2* + CO*", "values": "as above"}, {"step": "RuCl2* → RuCl* + Cl*", "values": "as above"}, {"step": "RuCl* → Ru* + Cl*", "values": "as above"}, {"step": "CO* → CO(g)", "times": "3", "values": "as above"}, {"step": "2 Cl* → Cl2(g)", "values": "as above"}, {"step": "Ru* → Ru(s)", "values": "as above"}]}, "by_thermodynamics": {"about": "Each reactant's most favourable overall reaction by itself or with the film, whatever its rate, among the calculated solids and this network's gases, by rev-vdW-DF2's free energy at 300 °C.", "[RuCl2(CO)3]2": {"reaction": "[RuCl2(CO)3]2(g) → 2 Ru(s) + 3 C(s) + 3 CO2(g) + 2 Cl2(g)", "electronic energy, and free energy at 200, 300 and 400 °C with each gas at 1 bar, in eV": {"rev-vdW-DF2": [2.17, -0.09, -0.54, -0.97], "r²SCAN+rVV10": [2.83, 0.57, 0.13, -0.3], "optB88-vdW": [2.59, 0.33, -0.11, -0.54], "RPBE": [2.49, 0.23, -0.21, -0.65]}, "agreement": "The functionals disagree on the sign at 300 °C, where they differ by up to 0.67 eV, or 271% of its mean size."}, "CH3CH2OH": {"reaction": "CH3CH2OH(g) → 1/2 CO2(g) + 3/2 CH4(g)", "electronic energy, and free energy at 200, 300 and 400 °C with each gas at 1 bar, in eV": {"rev-vdW-DF2": [-0.68, -1.36, -1.48, -1.6], "r²SCAN+rVV10": [-0.68, -1.36, -1.48, -1.6], "optB88-vdW": [-0.71, -1.4, -1.52, -1.63], "RPBE": [-0.92, -1.61, -1.72, -1.84]}, "agreement": "The functionals agree on the sign at 300 °C, where they differ by up to 0.24 eV, or 15% of its mean size."}}, "decomposition_in_the_gas": {"method": "Single points in Gaussian bases in our DFT code, on PBE0-D3(BJ) structures, for the single steps that a search with the learned potential OrbMol-v2 found likeliest. Saddles have transition-state theory's rates, and bonds that break without one a ceiling, from rejoining at every collision. The rates are for 10 Pa of the vapour in 100 Pa of N2, and are forward ones alone, so less is lost where the products rejoin. Surfaces, chains and routes of several steps aren't counted, and can be far faster. Against 5 measured rates of silanes' and aluminium alkyls' eliminations at high pressure, the rates were off by a mean factor of 18.1 in ωB97M-V, 19.8 in PBE0-D3(BJ) and 86.0 in r²SCAN-D4. As free-energy barriers, in ωB97M-V, 8 differences between them of over 0.2 eV (0.68 on average) were 29% off, and 100% had the right sign. So ωB97M-V missed our pass mark (tenfold, with differences under 50% off and 85% right in sign). No transition metal's rate was checked, nor the slowing at low pressure. These rates aren't in the simulation.", "[RuCl2(CO)3]2": {"fastest_at_400_°C": "Ru2Cl4(CO)6 → Ru2Cl4(CO)5 + CO", "doubts": ["Some of these results are doubtful; see the notes after them."], "log10 of a ceiling on the calculated channels' forward rate per second at 200, 300 and 400 °C": {"ωB97M-V": [6.9, 6.8, 6.8], "PBE0-D3(BJ)": [6.9, 6.8, 6.4], "r²SCAN-D4": [6.8, 6.8, 6.2], "ωB97M(2)": [6.9, 6.8, 6.8], "CCSD(T)": [6.9, 6.8, 6.8]}, "note": "The rate also counts the bridged molecule's own channels, which fade as it splits, so it can fall with temperature.", "notes_on_the_results": {"doubts": ["The splitting of Ru2Cl4(CO)6 isn't counted as decomposition. In ωB97M-V, under 0.1% of the formula units in 10 Pa are single RuCl2(CO)3 at 100 °C, and 6.03% at 400 °C. The total lacks their reactions with each other, and the oligomers' own channels, but for a neutral ligand's loss."]}}, "CH3CH2OH": {"fastest_at_400_°C": "CH3CH2OH → C2H4 + H2O", "log10 of the calculated channels' forward rate per second at 200, 300 and 400 °C": {"ωB97M-V": [-16.4, -11.2, -7.5], "PBE0-D3(BJ)": [-16.1, -10.9, -7.2], "r²SCAN-D4": [-14.7, -9.7, -6.2], "ωB97M(2)": [-16.9, -11.6, -7.8], "CCSD(T)": [-17.1, -11.8, -7.9]}}}}, "simulated_growth": {"about": "Simulated every 25 °C. Growth is the metal's atoms a nm² in the last cycle, and counts from 0.15. It's unlimited, as in chemical vapour deposition, if it's over 30 or if a dose of the precursor by itself still deposits over a quarter as much after 200 to 1,900 s of it, on the shared steps, which lack any traps or routes that this cycle's add. That deposit may then still be changing, by tenfold or more. What one reactant deposits otherwise is named at about that share, and etching is a net loss of the metal. Such rates assume an endless supply of gas. Self-limited growth needn't be saturated, since the cycle may clear the residues that stop a reactant by itself. A window is where growth is self-limited, the metal's share of the deposit is within 9 at.% of the film's, the precursor doesn't go on depositing with its residues, and no foreign solid is named. One is named only if it's favoured at the end of every dose (in unlimited growth, of the precursor's), among the elements and the incomplete set of compounds, nearly all binary, that were calculated. The face also has to hold over one atom a nm² of each of its foreign elements, even if only in whole ligands, so a solid may be favoured within a window too. Of several, the one that gains most for each of its atoms is named, though another may be more stable. All four functionals put every checked deposition from a halide, a carbonyl or RuO4 too far uphill, by about half of its enthalpy's mean size, so a lack of growth, or etching, may be false even where they agree.", "doubt": "The precursor's carbon has no sink in the model's main runs, so any that stays shuts the face, and limits the growth by assumption. A lack of deposition by the precursor alone, or a window's upper end, is therefore no sign that it's stable. In the other limit, if its carbon can also become graphite with no barrier, which may be too easy, the precursor alone first goes on depositing at 300 °C in rev-vdW-DF2. Only bare C atoms and chains become graphite, so any other fragments can jam the face, and delay that by over 100 K. RuCl3 (which is assumed to be as volatile as RuI3) leaves as fast as its vapour pressure in the model allows at 425 to 475 °C in rev-vdW-DF2; 375 to 550 °C in r²SCAN+rVV10; 425 to 525 °C in optB88-vdW. That rate is an upper bound, and the pressure can be several powers of ten off, so any etching, onset or end of growth there is unsure.", "rev-vdW-DF2": {"outcomes": {"50 to 275 °C": "no growth of Ru", "300 to 500 °C": "unlimited growth", "525 to 650 °C": "unlimited growth, with solid C favoured"}, "°C": [100, 150, 200, 250, 300, 350, 400], "Ru in a cycle": [0, 0, 0, 0.041, 0.38, 2.8, 18], "Ru from the precursor alone, with no sink for its carbon": [0, 0, 0, 0.019, 0.3, 2.7, 18], "Ru from the precursor alone, if its residues can form solids, and its carbon graphite, with no barrier": [0, 0, 0, 0.019, 0.3, 2.7, 18], "still_changing_in_the_last_cycle": "50 and 525 to 550 °C", "C left in broken ligands by its first dose": [0, 0, 0, 0, 0, 0, 0], "at_275_°C_where_the_cycles_give_no_growth": {"left_on_each_nm2": {"Cl*": 8.5}, "most_limiting_step": "2 Cl* → Cl2(g), in the dose and purge of [RuCl2(CO)3]2. Its barrier on the bare face is 5.22 eV. Made ten times faster both ways, it raises the growth a few cycles later from 0.15 to 0.4, the most of 6 tried that pile up no residue. Over the last 20 of 200 more cycles the mean growth is 0.4 with that haste, and 0.15 without."}}, "r²SCAN+rVV10": {"outcomes": {"50 to 325 °C": "no growth of Ru", "350 to 525 °C": "unlimited growth", "550 to 650 °C": "unlimited growth, with solid C favoured"}, "°C": [100, 150, 200, 250, 300, 350, 400], "Ru in a cycle": [0, 0, 0, 0, 0.025, 0.23, 1.4], "Ru from the precursor alone, with no sink for its carbon": [0, 0, 0, 0, 0.011, 0.17, 1.4], "Ru from the precursor alone, if its residues can form solids, and its carbon graphite, with no barrier": [0, 0, 0, 0, 0.011, 0.17, 1.4], "still_changing_in_the_last_cycle": "575 °C", "C left in broken ligands by its first dose": [0, 0, 0, 0, 0, 0, 0], "at_325_°C_where_the_cycles_give_no_growth": {"left_on_each_nm2": {"Cl*": 8.7}, "most_limiting_step": "2 Cl* → Cl2(g), in the dose and purge of [RuCl2(CO)3]2. Its barrier on the bare face is 5.78 eV. Made ten times faster both ways, it raises the growth a few cycles later from 0.092 to 0.26, the most of 6 tried that pile up no residue. Over the last 20 of 200 more cycles the mean growth is 0.26 with that haste, and 0.092 without."}}, "optB88-vdW": {"outcomes": {"50 to 275 °C": "no growth of Ru", "300 to 500 °C": "unlimited growth", "525 to 650 °C": "unlimited growth, with solid C favoured"}, "°C": [100, 150, 200, 250, 300, 350, 400], "Ru in a cycle": [0, 0, 0, 0.013, 0.18, 1.6, 12], "Ru from the precursor alone, with no sink for its carbon": [0, 0, 0, 0.0072, 0.14, 1.5, 12], "Ru from the precursor alone, if its residues can form solids, and its carbon graphite, with no barrier": [0, 0, 0, 0.0072, 0.14, 1.5, 12], "C left in broken ligands by its first dose": [0, 0, 0, 0, 0, 0, 0], "at_275_°C_where_the_cycles_give_no_growth": {"left_on_each_nm2": {"Cl*": 8.8}, "most_limiting_step": "2 Cl* → Cl2(g), in the dose and purge of [RuCl2(CO)3]2. Its barrier on the bare face is 5.14 eV. Made ten times faster both ways, it raises the growth a few cycles later from 0.058 to 0.2, the most of 6 tried that pile up no residue. Over the last 20 of 200 more cycles the mean growth is 0.2 with that haste, and 0.058 without."}}, "RPBE": {"outcomes": {"50 to 325 °C": "no growth of Ru", "350 to 650 °C": "unlimited growth"}, "°C": [100, 150, 200, 250, 300, 350, 400], "Ru in a cycle": [0, 0, 0, 0.0057, 0.04, 0.31, 1.9], "Ru from the precursor alone, with no sink for its carbon": [0, 0, 0, 0, 0.038, 0.3, 1.9], "Ru from the precursor alone, if its residues can form solids, and its carbon graphite, with no barrier": [0, 0, 0, 0, 0.038, 0.3, 1.9], "C left in broken ligands by its first dose": [0, 0, 0, 0, 0, 0, 0], "at_325_°C_where_the_cycles_give_no_growth": {"left_on_each_nm2": {"Cl*": 6.9}, "most_limiting_step": "2 Cl* → Cl2(g), in the dose and purge of [RuCl2(CO)3]2. Its barrier on the bare face is 4.19 eV. Made ten times faster both ways, it raises the growth a few cycles later from 0.11 to 0.46, the most of 11 tried that pile up no residue. Over the last 20 of 200 more cycles the mean growth is 0.46 with that haste, and 0.11 without."}}, "rev-vdW-DF2, if every adsorbate crowds every other": {"50 to 275 °C": "no growth of Ru", "300 to 550 °C": "unlimited growth", "575 to 650 °C": "unlimited growth, with solid C favoured"}, "rev-vdW-DF2, if a metal atom can join or leave the film with one halogen, as at a kink": {"50 to 275 °C": "no growth of Ru", "300 to 500 °C": "unlimited growth", "525 to 650 °C": "unlimited growth, with solid C favoured"}}, "one_simulated_cycle": {"about": "Cycle 41 of rev-vdW-DF2's simulation at 300 °C, on each nm². Only the largest amounts are given.", "doses": [{"dose": "[RuCl2(CO)3]2", "gases_given_off_less_taken_up": {"CO(g)": 1.1, "RuCl2(CO)3(g)": -0.38, "Cl2(g)": 0.3}, "left_after_its_purge": {"Cl*": 8.5}}, {"dose": "CH3CH2OH", "gases_given_off_less_taken_up": {"Cl2(g)": 0.072}, "left_after_its_purge": {"Cl*": 8.3}}]}, "simulated_window_up_to_400_°C": {"rev-vdW-DF2": "none", "r²SCAN+rVV10": "none", "optB88-vdW": "none", "RPBE": "none", "agreement": "No functional has one.", "rev-vdW-DF2, if every adsorbate crowds every other": "none", "rev-vdW-DF2, if a metal atom can join or leave the film with one halogen, as at a kink": "none"}}